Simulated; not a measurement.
{"formula": "FeF3", "space_group": "P6/mmm", "property": "altermagnetism and spin splitting", "method": {"name": "r²SCAN+U (U = 2.5 eV on Fe)", "program": "dft", "known_error": "Its classing of a given order agreed with a second analysis for all 137 antiferromagnets in our tests, so it is as sure as the calculated order and structure."}, "notes": ["These values belong to the calculated collinear order, which may well not be the real one, and another order would have others.", "The remaining notes are on the crystal's structure and ground state.", "In our tests on five chlorides and bromides, the gap in r²SCAN with a U was up to 1.5 eV too narrow. We have tested no fluoride, whose gap may be several eV too narrow.", "r²SCAN+U can choose the wrong magnetic order, or give one to a crystal that really has none."], "caution": "The crystal's structure or ground state is in some doubt; see the notes after the results.", "structure": {"cell": {"a": 7.472, "c": 3.858}, "sites": [["Fe", "3f", 0.5, 0, 0], ["F", "3g", 0.5, 0, 0.5], ["F", "6l", 0.2117, 0.4234, 0]], "relaxed_in": "r²SCAN+U (U = 2.5 eV on Fe)", "starting_structure": "a calculated one from the Open Quantum Materials Database"}, "values": {"is_altermagnet": false, "largest_spin_moment_within_a_sphere_μB": 4.09}, "measured": ["Measured: ordered moment 4.07 μB (hexagonal tungsten bronze, for Fe, neutron diffraction)."], "ground_state": {"method": "r²SCAN+U", "program": "dft", "energy_above_hull_meV_per_atom": 19, "magnetic_order": "antiferromagnetic"}, "notes_on_the_results": {"notes": ["In the calculated order, spins are opposed in 2/3 of the Fe–Fe pairs at 3.74 Å and in all at 3.86 Å. The real crystal's pattern can be another.", "It isn't an altermagnet, since a translation takes one spin's atoms to the other's, which makes the two spins' bands the same at every k-point. None of the orders that were searched is one.", "The remaining notes are on the crystal's structure and ground state.", "The crystal lies 19 meV per atom above another structure of this formula, a measured one (COD 1000476) in space group R-3c.", "A non-collinear magnetic order, of which none was calculated, is likely to be lower."]}}